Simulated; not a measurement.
{"formula": "LiEu4Ti3O12", "space_group": "P-1", "property": "Bader charges", "method": {"name": "r²SCAN, with Bader's analysis of the density", "program": "our DFT code", "known_error": "In our tests on over 100 crystals, our DFT code's and VASP's mean charges of an element differed by 0.01 e in the median, and by about 0.3 e at most, in perchlorates, where our DFT code's match a calculation with all the electrons."}, "notes": ["A Bader charge is not an oxidation state: in a salt it's usually smaller, and in an alloy it also counts how the atoms share the space.", "Our own script averages the atoms' charges, and gives any maximum of the density on a bond between two like atoms of a non-metal or metalloid to those atoms.", "Electrons between the atoms, as in an electride, count as an atom's unless the density has a maximum there.", "The remaining notes are on the crystal's structure and ground state.", "r²SCAN can make the volume of a compound of divalent Eu 5% too small. It also binds trivalent Eu too weakly, by about 0.6 eV for each Eu atom beyond its usual error, in our test against measurement.", "r²SCAN can choose the wrong magnetic order in a metal."], "caution": "The crystal's structure or ground state is in some doubt; see the notes after the results.", "values": {"mean_charges_e": {"Li": 0.9, "Eu": 2.0, "Ti": 2.31, "O": -1.32}, "mean_basin_volumes_Å3": {"Li": 2.8, "Eu": 15.0, "Ti": 6.7, "O": 12.5}}, "structure": {"cell": {"a": 5.416, "b": 5.551, "c": 7.732, "alpha": 90.39, "beta": 90.53, "gamma": 89.97}, "sites": [["Li", "1a", 0, 0, 0], ["Eu", "2i", 0.0141, 0.4387, 0.2307], ["Eu", "2i", 0.4913, 0.9571, 0.2359], ["Ti", "1b", 0, 0, 0.5], ["Ti", "1e", 0.5, 0.5, 0], ["Ti", "1h", 0.5, 0.5, 0.5], ["O", "2i", 0.0892, 0.9746, 0.7353], ["O", "2i", 0.2129, 0.707, 0.4492], ["O", "2i", 0.2126, 0.6917, 0.0419], ["O", "2i", 0.2927, 0.2118, 0.4528], ["O", "2i", 0.3085, 0.213, 0.0396], ["O", "2i", 0.4157, 0.4819, 0.7448]], "relaxed_in": "r²SCAN", "starting_structure": "a guess, made by putting other elements into another crystal's structure, and relaxing or resizing it with learned potentials"}, "ground_state": {"method": "r²SCAN", "program": "our DFT code", "energy_above_hull_meV_per_atom": 6, "magnetic_order": "ferromagnetic"}, "notes_on_the_results": {"notes": ["The remaining notes are on the crystal's structure and ground state.", "Its Eu has a moment of about 6 μB, which marks it as trivalent, or nearly so. The real trivalent ion has no moment in its ground state, since its orbital moment, which is left out here, cancels its spin. r²SCAN also puts its one empty majority-spin 4f level at or just above the Fermi level, which closes any real gap or makes it far too narrow.", "The ground state's Fermi level lies less than 0.1 eV above a gap of about 0.4 eV, with 1 electron between them for every 20 atoms, and about 0.2 eV below a gap of about 1.0 eV, with 3 holes between them for every 20 atoms. r²SCAN puts europium's filled 4f states too high, which often closes a gap, and then makes its magnetic order unreliable. In that functional the crystal's electrons nearly fill whole bands, so the real one may well be a semiconductor."]}, "run_times": {"this_property": ["Our DFT code, r²SCAN single point with Bader charges (20 atoms, 420 k-points, spin-polarised): 7.5 min on 16 vCPUs (Intel Xeon)."]}}